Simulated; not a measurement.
{"formula": "Sr3CaO4", "space_group": "Cmmm", "property": "point defect", "of": {"defect": "interstitial Ca"}, "method": {"name": "r²SCAN supercell at one k-point, searched from several starting structures in PBEsol, relaxed in VASP, given its energies by single points in our DFT code, corrected for its size, and set against HSE06's band edges", "program": "VASP 6.6.1 for the supercells' structures, with our DFT code for their energies, our DFT code for the band edges and the permittivity, and pydefect 0.10.1 for the correction", "known_error": "This sort of defect wasn't checked systematically, but donors' levels deeper than 0.1 eV were 0.4 eV from measured ones on average, and anion vacancies' 0.6 eV; formation energies were 0.5 eV off for Schottky and Frenkel pairs, nearly all in halides, and a like calculation of neutral oxygen vacancies was 0.8 eV off. All those tests but the oxygen vacancies' had VASP's energies for the supercells, and not our DFT code's. The cells weren't relaxed again in our DFT code, which would usually change the energies only slightly."}, "notes": ["Charges from +2 to 0 were calculated, in a supercell of 48 atoms whose images lie 9.5 Å apart. There, at one mean-value k-point, away from Γ, VASP relaxed seven defect structures with PBEsol, and then, with r²SCAN, the best at each charge that the defect held. A relaxation stops, often at its first step in the second functional, once it is predicted to gain under 4 meV more in the first or 8 meV in the second, and that gain is counted. One that runs out of steps may have up to 50 meV left. The size correction (after Kumagai and Oba) uses a static permittivity of 17.9 to 18.6 by axis.", "Only its likeliest places were calculated, so a lower one may have been missed. Only the nearest neighbours are listed, so longer bonds may be left out. HSE06 often makes so wide a gap too narrow, by a few tenths of an eV or, in the widest, by over 2 eV, so levels may lie further from one edge or both than is given, and one just inside the true gap may be missed. The edges' error also passes into the formation energies of charged states, and of those with a shallow or localised carrier.", "The remaining notes are on the crystal's structure and ground state.", "The gap in r²SCAN is typically 20 to 30% too narrow, by our tests."], "caution": "Some of these results are doubtful; see the notes after them.", "structure": {"cell": {"a": 7.181, "b": 10.146, "c": 3.587}, "sites": [["Sr", "2a", 0, 0, 0], ["Sr", "4f", 0.25, 0.25, 0.5], ["Ca", "2b", 0.5, 0, 0], ["O", "4h", 0.2589, 0, 0.5], ["O", "4i", 0, 0.2551, 0]], "relaxed_in": "r²SCAN", "starting_structure": "a calculated one from the Alexandria database"}, "values": {"host_band_gap_eV": 4.81, "stable_charges": [2, 1, 0], "further_charges_may_be_stable": true, "transition_levels": [{"charges": "+2/+1", "above_valence_band_eV": 4.72, "below_conduction_band_eV": 0.09, "kind": "shallow donor"}, {"charges": "+1/0", "above_valence_band_eV": 4.79, "below_conduction_band_eV": 0.02, "kind": "shallow donor"}], "formation_energy_with_fermi_level_at_valence_band_top_eV": {"+2": -3.11, "+1": 1.61, "0": 6.41}, "formation_energy_with_fermi_level_in_mid_gap_eV": 1.7, "growth_for_these_energies": {"favours_the_defect": "most", "chemical_potentials_from_elements_at_0_K_eV": {"Ca": -0.49}, "in_equilibrium_with": ["the phases into which the crystal would decompose, in its place", "elemental Sr", "solid CaO from the Materials Project", "solid SrO from the Materials Project"]}, "opposite_growth": {"chemical_potentials_from_elements_at_0_K_eV": {"Ca": -5.34}, "in_equilibrium_with": ["the phases into which the crystal would decompose, in its place", "O₂ gas at 1000 K and 1 bar", "solid CaO from the Materials Project"], "adds_to_formation_energy_eV": 4.85}}, "ground_state": {"method": "r²SCAN", "program": "our DFT code", "energy_above_hull_meV_per_atom": 27, "magnetic_order": "none"}, "notes_on_the_results": {"notes": ["Aligned by the mean electrostatic potential, HSE06's valence-band top lies 0.75 eV below r²SCAN's, and its conduction-band bottom 0.32 eV above r²SCAN's, whose gap is 3.74 eV with the supercell's settings. Unless it is said below, a deep level stays put while those edges move, so its depth changes by that edge's shift.", "The formation energies and levels are from single points in our DFT code with r²SCAN, at the same k-point, on the structures that VASP relaxed: the perfect cell's and the defect's at charges of +2, +1 and 0. The elements' energies are our DFT code's too, as the chemical potentials are. The structures, the spins, the orbitals that decide which states count and the band masses are VASP's. So are r²SCAN's own gap and band edges above.", "The level (+2/+1) is shallow: no deeper state of its electron was found by a search that began in PBEsol, and a hydrogen-like model with a calculated band mass of 0.54 free-electron masses binds it by roughly 0.088 eV. The level (+1/0) is shallow: no deeper state of its electron was found by a search that began in PBEsol, and a hydrogen-like model with a calculated band mass of 0.54 free-electron masses binds it by roughly 0.022 eV.", "At a charge of +2, it has 4 O at 2.14 to 2.17 Å.", "These energies put the crystal 27 meV per atom above its competing phases of other formulas, which is within the functional's error, so it is taken as level with them, which narrows the chemical potentials' range or fixes them. From its element at 0 K, whatever else that would form, it costs 0.49 eV less.", "No run was made at a negative charge, since the search stops where PBEsol shows no level of the defect's own for more electrons, so such a state isn't ruled out.", "O₂ is taken as no richer than at 1000 K and 1 bar, and all else is at 0 K. With the Fermi level less than 1.56 eV above the valence-band top its energy is below zero, so it would form until it had pushed the Fermi level back."]}, "run_times": {"this_property": ["Our DFT code, r²SCAN single point (8 atoms, 80 k-points): 5 s on 4 vCPUs (AMD EPYC).", "Our DFT code, HSE06 single point with band energies, 2 runs (8 atoms, 54 k-points, bands at 1 k-point): 17 to 18 s each on 16 vCPUs (AMD EPYC).", "Our DFT code, r²SCAN single point with band energies (8 atoms, 128 k-points, bands at 4 k-points): 6 s on 4 vCPUs (AMD EPYC).", "Our DFT code, r²SCAN DFPT Γ-point phonons, permittivity and Born charges with their ground state (8 atoms, 80 k-points, further k-points of its own for the field's response): 9 s on 16 vCPUs (AMD EPYC).", "pydefect, finite-size charge corrections, 7 runs: 2 s each on 4 vCPUs, summing to 14 s.", "Our DFT code, r²SCAN single point, 4 runs (1 k-point): from 12 s (48 atoms) to 59 s (49 atoms, spin-polarised, charged cell) on 4 vCPUs (Intel Xeon), summing to 2.3 min.", "Its runs, timed or not, include those on the perfect crystal, and any on an element, but not those behind its hull of competing phases."]}}